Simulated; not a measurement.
{"subject": "Ge with N on 0.463% of the Ge sites (2.0×10²⁰ cm⁻³)", "series": ["Dopants on 0.463% of the Ge sites of Ge (2.0×10²⁰ cm⁻³)", "N in Ge"], "host": {"name": "Ge", "space_group": "Fd-3m", "conventional_vectors_ang": {"a": [5.676, 0.0, 0.0], "b": [0.0, 5.676, 0.0], "c": [0.0, 0.0, 5.676]}, "about": "Its lattice was relaxed beforehand in our DFT code, with r²SCAN. Its conduction edge is taken at L, whose valleys hold nearly all of its electrons, though at this lattice most of these methods put the valley at Γ a little lower.", "conduction_edge_at": "L", "valence_edge_at": "Γ"}, "cell": {"about": "One neutral dopant in a periodic cell with the undoped lattice, so the dopants form an ordered array, all of them substitutional, with no pairs, clusters or compensating defects. It doesn't show whether so much can be dissolved, or how much of it would be active in a real sample. In particular, one neutral dopant can't form a negative DX centre by taking another's electron.", "formula": "Ge215N", "nearest_dopants_apart_ang": 17.0, "vectors_ang": [[17.029, 0.0, 0.0], [0.0, 17.029, 0.0], [0.0, 0.0, 17.029]]}, "structure": {"method": "r²SCAN in VASP 6.6.1 (our patched build), on a k-mesh of 3×3×3, through Γ, with our own optimiser. PBEsol first relaxed 6 starts with no symmetry in a cell of 64 atoms: the dopant on its site, with its neighbours moved out or in, with a bond broken in either of two ways, and shaken. r²SCAN then relaxed the lowest few there, each with the symmetry that it nearly had, and the best once more with no symmetry and a bond stretched. The lowest, and up to three others that might be lower at this concentration, were then relaxed in this cell. A form with less symmetry is taken only if it's lower by about 0.03 eV. In r²SCAN, a dopant whose valence differs from the replaced atom's began with a moment, and unless one is given lost it, or was lower without it. A hybrid's own relaxation, which wasn't run, might trap a carrier that this leaves free.", "site": "Ge site, beside 4 Ge", "point_group": "-43m", "keeps_the_site's_symmetry": true, "dopant's_move_ang": 0.0, "bonds_ang": ["Ge 2.137", "Ge 2.137", "Ge 2.137", "Ge 2.137"], "the_replaced_atom's_bonds_ang": ["Ge 2.458", "Ge 2.458", "Ge 2.458", "Ge 2.458"], "atoms_near_the_dopant_ang": ["N 0.000 0.000 0.000", "Ge -1.234 -1.234 -1.234", "Ge -1.234 1.234 1.234", "Ge 1.234 -1.234 1.234", "Ge 1.234 1.234 -1.234", "Ge 0.014 2.770 2.770", "Ge -0.014 2.770 -2.770", "Ge -0.014 -2.770 2.770", "Ge 0.014 -2.770 -2.770", "Ge 2.770 0.014 2.770", "Ge 2.770 -0.014 -2.770", "Ge 2.770 2.770 0.014", "Ge 2.770 -2.770 -0.014", "Ge -2.770 -0.014 2.770", "Ge -2.770 0.014 -2.770", "Ge -2.770 2.770 -0.014", "Ge -2.770 -2.770 0.014"]}, "lattice_strain": {"method": "r²SCAN in VASP 6.6.1 (our patched build): the doped cell's stress, less the undoped cell's and corrected for the plane waves' cutoff and the forces left on its atoms, over the host's stiffness. This is the strain that would free the cell, to first order, averaged over the dopant's orientations. It includes the free carriers' own effect. The bands below are at the undoped lattice, and the gap's further change is the undoped host's under this strain, in r²SCAN.", "known_error": "Against measured lattices, for 17 dopants in Si, Ge, diamond, GaAs, GaSb and two oxides, the median error in the strain over the dopants' density was 0.25 Å³, or 9%, with every sign right, which passed our check. In those oxides, Nb's in SrTiO₃ was 1% too large, and Sn's in In₂O₃ 37% too small. It has no layered host.", "mean_linear_strain_percent": -0.143, "linear_strain_over_the_dopants'_density_ang3": -7.07, "gap's_further_change_eV": 0.015}, "bands": {"method": "Each method is a self-consistent run in VASP 6.6.1 (our patched build) on the structure above, with a Gaussian smearing of 0.08 eV and no spin–orbit coupling. Our own script unfolds its orbitals by projecting them on the host's Bloch states. A doped cell's band edge is where most of the weight of the host's edge state has gone, so the dopant's own states may lie in the gap beyond it. Where the dopant splits degenerate states, an edge or valley is the mean of those that fold onto one k-point of the cell. Changes are from the same cell with no dopant, and an edge's own shift is against the mean potential at the cores of the host's atoms beyond the dopant's neighbours. A share on an atom is that of the weight within all the atoms' spheres. Carriers count as free where over half of their orbital (or 35%, if that gives a whole number of them) lies on the host's few states nearest the edge, or nearly all on its nearest dozen, and the edge itself holds some. Two filled orbitals that share one such state evenly count as one. The plane waves reach 430 eV, with the PAW files Ge_GW and N_GW. Levels are from the doped cell's valence edge, and their ranges are over the k-points that were run. The dopant's own are the states with over a quarter of their weight on it, within the energies that were looked at.", "known_error": "Which of a dopant's carriers are bound, and its own levels, weren't checked against measurements, and one dopant in a cell can't be a mixture of charge states. Mo on 6.25% of In₂O₃'s In sites has no free electrons here in HSE06, though measured Mo-doped films have 2 to 5×10²⁰ cm⁻³. In our tests on F in ZnO and Al in Si, a cutoff of 620 eV with finer grids moved the meta-GGAs' change of gap, Fermi level and mass by at most 1%. For Al in 54 atoms of Si, a finer k-mesh moved HSE06's by 3%, 1% and under 1%. The array's shape matters. For 147 dopants in two shapes of cell, scaled to one concentration, r²SCAN's change of gap differed by a median of 0.012 eV (28% of it), and for one in ten by over 0.04 eV, or more than its own size.", "r²SCAN, a meta-GGA": {"k_mesh": "3×3×3, through Γ", "spin": "It was started with a moment, and lost it.", "outcome": "It gives no free carriers to the host's bands. The Fermi level lies in a partly filled band of the dopant's own making.", "undoped_gap_eV": 0.448, "gap_change_eV": 0.049, "conduction_edge": {"shift_eV": 0.025, "weight_kept_percent": 88, "on_the_dopant_percent": 0.6, "split_between": [{"shift_eV": -0.497, "weight_percent": 10}, {"shift_eV": -0.014, "weight_percent": 73}, {"shift_eV": 0.226, "weight_percent": 14}]}, "valence_edge": {"shift_eV": -0.024, "weight_kept_percent": 97, "on_the_dopant_percent": 0.6}, "next_valleys": [{"band": "conduction", "at": "Γ", "from_the_edge_when_undoped_eV": -0.061, "change_eV": null}, {"band": "conduction", "at": "0.81 of the way from Γ to X", "from_the_edge_when_undoped_eV": 0.346, "change_eV": -0.04}], "conduction_band_at_the_level_that_one_electron_for_each_dopant_would_reach": {"slope_over_the_undoped_band's": 0.79, "at_each_pair_of_k_points": [0.79, 0.79], "with_only_the_seven_nearest_put_down_to_the_array": 0.78, "with_the_array's_own_slowing": 0.73, "weight_kept_percent": 77, "on_the_dopant_percent": 1.8, "mostly_in_its_shell": "s", "on_the_replaced_atom_when_undoped_percent": 0.5}, "impurity_bands_in_the_gap": [{"mean_eV": 0.23, "range_eV": [-0.03, 0.31], "filled_percent": 50, "on_the_dopant_percent": 9, "on_its_neighbours_percent": 24, "can_hold_electrons": 2}], "energies_looked_at_eV": [-1.2, 2.1], "notes": ["It may also have a state with a moment, as another method does. Their energies weren't compared.", "In this method the undoped conduction band has another state 0.06 eV further into the gap than the edge that is followed, and so a narrower gap than is given."]}, "TASK, a meta-GGA made for band gaps": {"k_mesh": "3×3×3, through Γ", "spin": "It was started with a moment, and lost it.", "outcome": "It gives no free carriers to the host's bands. The Fermi level lies in a partly filled band of the dopant's own making.", "undoped_gap_eV": 0.786, "gap_change_eV": 0.044, "conduction_edge": {"shift_eV": 0.019, "weight_kept_percent": 89, "on_the_dopant_percent": 0.7, "split_between": [{"shift_eV": -0.608, "weight_percent": 8}, {"shift_eV": -0.019, "weight_percent": 73}, {"shift_eV": 0.202, "weight_percent": 16}]}, "valence_edge": {"shift_eV": -0.025, "weight_kept_percent": 97, "on_the_dopant_percent": 0.6}, "next_valleys": [{"band": "conduction", "at": "Γ", "from_the_edge_when_undoped_eV": -0.077, "change_eV": 0.083}, {"band": "conduction", "at": "0.81 of the way from Γ to X", "from_the_edge_when_undoped_eV": 0.439, "change_eV": -0.054}], "conduction_band_at_the_level_that_one_electron_for_each_dopant_would_reach": {"slope_over_the_undoped_band's": 0.78, "at_each_pair_of_k_points": [0.78, 0.78], "with_only_the_seven_nearest_put_down_to_the_array": 0.77, "with_the_array's_own_slowing": 0.73, "weight_kept_percent": 77, "on_the_dopant_percent": 2.0, "mostly_in_its_shell": "p", "on_the_replaced_atom_when_undoped_percent": 0.5}, "impurity_bands_in_the_gap": [{"mean_eV": 0.42, "range_eV": [0.05, 0.5], "filled_percent": 54, "on_the_dopant_percent": 10, "on_its_neighbours_percent": 27, "can_hold_electrons": 2}], "energies_looked_at_eV": [-1.1, 2.5], "notes": ["It may also have a state with a moment, as another method does. Their energies weren't compared.", "In this method the undoped conduction band has another state 0.08 eV further into the gap than the edge that is followed, and so a narrower gap than is given."]}, "LAK, a meta-GGA made for gaps and bonding": {"k_mesh": "3×3×3, through Γ", "spin": "It was started with a moment, and the array's moments are all parallel. An edge's level is the two spins' mean.", "outcome": "It gives no free carriers to the host's bands. The Fermi level lies in a partly filled band of the dopant's own making.", "moment_bohr_magnetons": {"cell": 0.79, "in_the_dopant's_sphere": 0.02, "in_its_neighbours'": 0.2}, "undoped_gap_eV": 0.754, "gap_change_eV": 0.044, "conduction_edge": {"shift_eV": 0.023, "weight_kept_percent": 88, "on_the_dopant_percent": 0.6, "split_in_the_minority_spin_between": [{"shift_eV": -0.492, "weight_percent": 10}, {"shift_eV": -0.011, "weight_percent": 73}, {"shift_eV": 0.217, "weight_percent": 14}], "minority_spin_over_majority_eV": 0.008}, "valence_edge": {"shift_eV": -0.021, "weight_kept_percent": 97, "on_the_dopant_percent": 0.5, "minority_spin_over_majority_eV": 0.003}, "next_valleys": [{"band": "conduction", "at": "Γ", "from_the_edge_when_undoped_eV": 0.032, "change_eV": 0.044}, {"band": "conduction", "at": "0.81 of the way from Γ to X", "from_the_edge_when_undoped_eV": 0.301, "change_eV": -0.038}], "conduction_band_at_the_level_that_one_electron_for_each_dopant_would_reach": {"slope_over_the_undoped_band's": 0.8, "at_each_pair_of_k_points": [0.8, 0.8], "with_only_the_seven_nearest_put_down_to_the_array": 0.79, "with_the_array's_own_slowing": 0.75, "weight_kept_percent": 79, "on_the_dopant_percent": 1.8, "mostly_in_its_shell": "p", "on_the_replaced_atom_when_undoped_percent": 0.5}, "impurity_bands_in_the_gap": [{"spin": "majority", "mean_eV": 0.29, "range_eV": [0.0, 0.36], "filled_percent": 90, "on_the_dopant_percent": 10, "on_its_neighbours_percent": 29, "can_hold_electrons": 1}, {"spin": "minority", "mean_eV": 0.51, "range_eV": [0.18, 0.59], "filled_percent": 10, "on_the_dopant_percent": 9, "on_its_neighbours_percent": 27, "can_hold_electrons": 1}], "energies_looked_at_eV": [-1.2, 2.3]}, "no_result": {"HSE06": "It wasn't run in this cell."}, "agreement": "The methods agree on the number of free carriers. At the undoped lattice the gap widens in r²SCAN, TASK and LAK."}, "run_times": ["PBEsol relaxation of a doped cell in VASP, 6 runs (64 atoms): 195 to 635 s each on 8 vCPUs (AMD EPYC, Intel Xeon).", "r²SCAN relaxation of a doped cell in VASP, 4 runs (64 to 216 atoms): 309 to 4,629 s each on 32 vCPUs (AMD EPYC).", "r²SCAN bands of the doped cell in VASP, 2 runs (216 atoms): 4,655 to 5,468 s each on 32 vCPUs (AMD EPYC).", "r²SCAN bands of the undoped cell in VASP (216 atoms): 2,633 s on 32 vCPUs (AMD EPYC).", "TASK bands of the doped cell in VASP (216 atoms): 6,352 s on 32 vCPUs (AMD EPYC).", "TASK bands of the undoped cell in VASP (216 atoms): 4,320 s on 32 vCPUs (AMD EPYC).", "LAK bands of the doped cell in VASP (216 atoms): 6,574 s on 32 vCPUs (AMD EPYC).", "LAK bands of the undoped cell in VASP (216 atoms): 3,701 s on 32 vCPUs (AMD EPYC).", "r²SCAN stress of the doped cell in VASP (216 atoms): 12,268 s on 32 vCPUs (AMD EPYC).", "r²SCAN stress of the undoped cell in VASP (216 atoms): 3,816 s on 32 vCPUs (AMD EPYC)."]}